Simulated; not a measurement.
{"formula": "RbAg2MnCl6", "space_group": "P-1", "property": "magnetic ordering temperature, exchange couplings and magnons", "method": {"name": "r²SCAN+U+rVV10 (U = 1.7 eV on Mn) fit to collinear orders' energies, with a classical Monte Carlo", "program": "The DFT code and UppASD 6.0.2", "known_error": "On oxides and fluorides with a U it was mostly too low, and came within a quarter of the measured ordering temperature for 7 of 9 in our first test but only 1 of 11 in a second, where it gave 0.1 to 2 times the measured one, and it was far too high for a ferromagnetic iodide."}, "notes": ["The couplings are from the energies of collinear orders, with the relaxed crystal held. 18 runs were made, in cells of up to 40 atoms. The k-meshes have 18 to 48 points.", "The Curie–Weiss temperature is much rougher than an ordering temperature, and can have the wrong sign where couplings compete.", "With the same couplings, quantum spins S would have mean-field and Curie–Weiss temperatures (S + 1)/S times as large as these classical ones.", "With a U the couplings and magnons may still be too strong. Classical spins order too low, which can hide that in the temperature.", "The remaining notes are on the crystal's structure and ground state.", "In our tests on five chlorides and bromides, the gap in r²SCAN with a U was up to 1.5 eV too narrow.", "r²SCAN+U+rVV10 can choose the wrong magnetic order, or give one to a crystal that really has none."], "caution": "Some of these results are doubtful; see the notes after them.", "structure": {"cell": {"a": 6.485, "b": 6.472, "c": 8.51, "alpha": 88.1, "beta": 113.81, "gamma": 117.04}, "sites": [["Rb", "1a", 0, 0, 0], ["Ag", "2i", 0.3379, 0.1778, 0.5077], ["Mn", "1g", 0, 0.5, 0.5], ["Cl", "2i", 0.1674, 0.4232, 0.3014], ["Cl", "2i", 0.1542, 0.2568, 0.6987], ["Cl", "2i", 0.4425, 0.8722, 0.6756]], "relaxed_in": "r²SCAN+U+rVV10 (U = 1.7 eV on Mn)", "starting_structure": "a calculated one from the Alexandria database"}, "values": {"neel_temperature_K": null}, "ground_state": {"method": "r²SCAN+U+rVV10", "program": "dft", "energy_above_hull_meV_per_atom": 62, "magnetic_order": "antiferromagnetic"}, "notes_on_the_results": {"notes": ["The fit is too poor for any of the figures below to be given as a value. Such a misfit comes from couplings of more than two spins, from orbitals that are filled differently in different orders, or from longer couplings than could be fitted.", "They are fitted to E = −Σ J e·e over pairs of unit vectors, so a positive J favours parallel spins. There are 6 couplings, out to 8.8 Å, which take in those of longer bonds. Of the couplings, 4 are too small to tell from none, and taken as none. The fit misses the energies by 0.82 meV per spin, where those energies span 5.7 meV per spin. The spins are Mn 4.0 μB, by the orders' net moments.", "The chief couplings in meV, each with the first atom's number of such neighbours and how their spins lie: Mn–Mn −1.45 (2 at 6.47 Å, opposed), −0.97 (2 at 6.77 Å, opposed).", "All of one atom's couplings add up to: Mn +4.84 meV. In such a sum each counts as positive where it favours this order. In the model, parallel spins lie 4.8 meV per spin above this order, with the structure held.", "In the model this order is stable against every small turn, so no spiral, canting or other order lies lower.", "In a classical Monte Carlo (UppASD) it orders at 7.7 K, against 19 K in mean field. In one direction its order has next to no stiffness, since its layers or chains are hardly coupled or since couplings cancel, and a lone layer or chain of such spins never quite orders. So the Monte Carlo's figure is only an estimate: the temperature at which the order spreads across the finite sample that was simulated, or across one of its layers. Whether and where the real crystal orders would depend on its anisotropy and on quantum fluctuations, which are left out. The Curie–Weiss temperature is −19 K for these classical spins.", "Magnons, by UppASD's linear spin-wave theory without anisotropy: their band is 2.4 meV wide, and long waves travel at 2.1 km/s in the fastest direction. The long waves' speed in the slowest direction couldn't be settled.", "The remaining notes are on the crystal's structure and ground state.", "The crystal's relaxation moved far from the starting structure."]}, "run_times": {"this_property": ["r²SCAN+U+rVV10 single point, 18 runs (spin-polarised): from 18 s (20 atoms, 45 k-points) to 72 s (20 atoms, 48 k-points) on 16 vCPUs (Intel Xeon), summing to 12 min.", "UppASD, classical Heisenberg Monte Carlo temperature scan with the model's ground state and spin waves (2 spins and 4 couplings per cell, supercells of some thousands of spins): 32 s on 16 vCPUs (Intel Xeon).", "Together these used 3.4 vCPU-hours."]}}